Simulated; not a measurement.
{"formula": "Ti4VN4", "space_group": "I4/m", "property": "Bader charges", "method": {"name": "r²SCAN, with Bader's analysis of the density", "program": "our DFT code", "known_error": "In our tests on over 100 crystals, our DFT code's and VASP's mean charges of an element differed by 0.01 e in the median, and by about 0.3 e at most, in perchlorates, where our DFT code's match a calculation with all the electrons."}, "notes": ["A Bader charge is not an oxidation state: in a salt it's usually smaller, and in an alloy it also counts how the atoms share the space.", "Our own script averages the atoms' charges, and gives any maximum of the density on a bond between two like atoms of a non-metal or metalloid to those atoms.", "Electrons between the atoms, as in an electride, count as an atom's unless the density has a maximum there.", "The remaining notes are on the crystal's structure and ground state.", "r²SCAN can give a metal moments that are too large, or that the real one lacks, and can choose the wrong order."], "values": {"mean_charges_e": {"Ti": 1.65, "V": 0.84, "N": -1.86}, "mean_basin_volumes_Å3": {"Ti": 8.8, "V": 12.8, "N": 11.1}}, "structure": {"cell": {"a": 6.623, "c": 4.227}, "sites": [["Ti", "8h", 0.1902, 0.3905, 0], ["V", "2a", 0, 0, 0], ["N", "8h", 0.1007, 0.7, 0]], "relaxed_in": "r²SCAN", "starting_structure": "a calculated one from the Alexandria database"}, "ground_state": {"method": "r²SCAN", "program": "our DFT code", "energy_above_hull_meV_per_atom": 25, "magnetic_order": "ferromagnetic"}, "run_times": {"this_property": ["Our DFT code, r²SCAN single point with Bader charges (9 atoms, 1,440 k-points, spin-polarised): 53 s on 16 vCPUs (AMD EPYC)."]}}